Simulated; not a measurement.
{"material": "amorphous Si₀.₉La₀.₁O₁.₄₂N₀.₃₅ on GaAs", "family": "amorphous insulators on silicon, germanium and other cubic channels", "design": {"channel": "GaAs", "host": "Si", "guest": "La", "share": 0.1, "nitrogen": 0.2}, "what": "one periodic stack of amorphous Si₀.₉La₀.₁O₁.₄₂N₀.₃₅ and GaAs(001), with two interfaces", "formula": "Ga48La5As40N21O84Si48", "method": "A stack is periodic, with two abrupt interfaces on GaAs(001), and has no native oxide, interlayer, hydrogen or fixed charge. Both of the channel's faces end in Ga. The insulator has just enough extra anions to take the electrons of the faces' cut bonds. The insulator was melted and quenched between the faces by the learned potential PET-MAD, with every mass set to 25 u, under restraints that keep the channel whole, its back bonds free of anions, the anions apart and the film unpolarised. Then r²SCAN relaxed it for up to about eight steps at one k-point, with the channel's inner planes held, and lined up the two sides by the potentials at their atoms. The insulator's edges are medians over 6 cells of the glass alone, which PET-MAD quenched and r²SCAN relaxed. They are from PBE0 with 1/ε∞ of exact exchange, in one snapshot of PET-MAD's zero-point and 300 K vibrations. The channel's edges are HSE06's at r²SCAN's lattice, with the valence edge raised as spin–orbit coupling raises r²SCAN's. The code is our DFT code, but for the channel's lattice and spin–orbit shift and the glass's ε∞, which are VASP's.", "check_against_measurements": {"summary": "This method failed its check, against internal photoemission from one group on 12 channels and photoemission from seven groups on silicon. Between channels, a change in the insulator's conduction edge over the channel's valence edge was 0.68 eV off (root mean square), where 0.5 was allowed and predicting no change gives 0.70. A change of insulator was 0.69 eV off for electrons, against 0.64, and 0.87 for holes, against 0.92. Without silica, both were about twice as far off as predicting no change. Against internal photoemission, the conduction edges of insulators other than silica lay 0.5 eV too low on silicon, on average, and 0.5 eV too high on germanium. Barriers for holes were 0.7 eV too high on average, and Al₂O₃'s and HfO₂'s on silicon 0.9 to 2.3 eV too high. Nine of the alloy channels weren't compared, SiGe among them. The channel's gap, which the barrier for electrons subtracts, is unchecked, as are the density, the permittivity and the bonds.", "properties": {}}, "caveats": ["The potential feels no long-range field, and it sets where the ions near the interface end up, and so the interface's dipole. Melting eight pairs again in r²SCAN moved their mean barriers by up to 0.7 eV, and the standard errors leave that out.", "A stack has a gap if r²SCAN gives it over 0.3 eV at its one k-point. The others are averaged in, and the mean is unsound if they are the majority.", "By our own rule, a cell is partly crystallised if its cations' strongest Bragg peak is over half a perfect crystal's. Glassy ones have 0.15 to 0.4 of it, and some lie between.", "The hybrid's gaps of these glasses can miss those of real films by about 2 eV either way. Silica's is 9.9 eV against a measured 8.9 (Afanas'ev and Stesmans, 2000)."], "this_stack": {"electron_barrier_ev": 3.954, "hole_barrier_ev": 1.784, "r2scan_gap_at_one_k_point_ev": 0.007}, "mean_of_all_stacks": {"electron_barrier_ev": 3.13, "hole_barrier_ev": 2.609, "percent_with_a_gap": 80.0}, "partly_crystallised": false, "strongest_bragg_peak_of_the_cations": 0.168, "mean_atom_of_the_channel_faces": {"bonds_to_insulator_anions": 1.688, "bonds_to_insulator_cations": 0.188, "bonds_along_the_face": 0.125, "share_with_under_four_bonds": 0.188}, "largest_force_left_ev_angstrom": 0.042, "quench_ps": 13.8, "structure_from_learned_potential": {"lattice_angstrom": [[11.336, 0.0, 0.0], [0.0, 11.336, 0.0], [0.0, 0.0, 33.371]], "sites_fractional": [["Ga", 0.9547, 0.9587, 0.4205], ["Ga", 0.2373, 0.2239, 0.4052], ["Ga", 0.9895, 0.4929, 0.4284], ["Ga", 0.2069, 0.7038, 0.4343], ["Ga", 0.5523, 0.0249, 0.435], ["Ga", 0.7717, 0.2763, 0.4183], ["Ga", 0.5122, 0.4804, 0.4299], ["Ga", 0.7913, 0.8036, 0.4205], ["As", 0.1216, 0.3822, 0.3806], ["As", 0.4005, 0.1189, 0.3812], ["As", 0.127, 0.8654, 0.3878], ["As", 0.3717, 0.6159, 0.3909], ["As", 0.626, 0.3807, 0.3779], ["As", 0.8829, 0.1257, 0.3807], ["As", 0.6278, 0.8859, 0.3831], ["As", 0.8766, 0.6309, 0.3849], ["Ga", 0.0031, 0.2502, 0.3387], ["Ga", 0.2548, 0.9976, 0.3429], ["Ga", 0.0029, 0.7502, 0.3413], ["Ga", 0.2557, 0.5033, 0.3411], ["Ga", 0.503, 0.2528, 0.3382], ["Ga", 0.7519, 0.0047, 0.3396], ["Ga", 0.4974, 0.7482, 0.3446], ["Ga", 0.7522, 0.5098, 0.3405], ["As", 0.125, 0.125, 0.2972], ["As", 0.375, 0.375, 0.2972], ["As", 0.125, 0.625, 0.2972], ["As", 0.375, 0.875, 0.2972], ["As", 0.625, 0.125, 0.2972], ["As", 0.875, 0.375, 0.2972], ["As", 0.625, 0.625, 0.2972], ["As", 0.875, 0.875, 0.2972], ["Ga", 0.0, 0.0, 0.2548], ["Ga", 0.25, 0.25, 0.2548], ["Ga", 0.0, 0.5, 0.2548], ["Ga", 0.25, 0.75, 0.2548], ["Ga", 0.5, 0.0, 0.2548], ["Ga", 0.75, 0.25, 0.2548], ["Ga", 0.5, 0.5, 0.2548], ["Ga", 0.75, 0.75, 0.2548], ["As", 0.125, 0.375, 0.2123], ["As", 0.375, 0.125, 0.2123], ["As", 0.125, 0.875, 0.2123], ["As", 0.375, 0.625, 0.2123], ["As", 0.625, 0.375, 0.2123], ["As", 0.875, 0.125, 0.2123], ["As", 0.625, 0.875, 0.2123], ["As", 0.875, 0.625, 0.2123], ["Ga", 0.0, 0.25, 0.1699], ["Ga", 0.25, 0.0, 0.1699], ["Ga", 0.0, 0.75, 0.1699], ["Ga", 0.25, 0.5, 0.1699], ["Ga", 0.5, 0.25, 0.1699], ["Ga", 0.75, 0.0, 0.1699], ["Ga", 0.5, 0.75, 0.1699], ["Ga", 0.75, 0.5, 0.1699], ["As", 0.125, 0.125, 0.1274], ["As", 0.375, 0.375, 0.1274], ["As", 0.125, 0.625, 0.1274], ["As", 0.375, 0.875, 0.1274], ["As", 0.625, 0.125, 0.1274], ["As", 0.875, 0.375, 0.1274], ["As", 0.625, 0.625, 0.1274], ["As", 0.875, 0.875, 0.1274], ["Ga", 0.003, 0.9973, 0.0871], ["Ga", 0.2441, 0.2547, 0.0887], ["Ga", 0.9923, 0.5111, 0.0867], ["Ga", 0.255, 0.743, 0.0852], ["Ga", 0.5038, 0.0008, 0.084], ["Ga", 0.7486, 0.2432, 0.0851], ["Ga", 0.4983, 0.5031, 0.0838], ["Ga", 0.7369, 0.7595, 0.0821], ["As", 0.1277, 0.3888, 0.0465], ["As", 0.3556, 0.1239, 0.0469], ["As", 0.1156, 0.8612, 0.0433], ["As", 0.3922, 0.6501, 0.0374], ["As", 0.6054, 0.3557, 0.0433], ["As", 0.8855, 0.1217, 0.0455], ["As", 0.6272, 0.9004, 0.0338], ["As", 0.8576, 0.6184, 0.0422], ["Ga", 0.9839, 0.2798, 0.0112], ["Ga", 0.2579, 0.9732, 0.0084], ["Ga", 0.9425, 0.7836, 0.0085], ["Ga", 0.2809, 0.49, 0.0122], ["Ga", 0.45, 0.2579, 0.0015], ["Ga", 0.7901, 0.016, 0.9904], ["Ga", 0.4848, 0.8215, 0.9836], ["Ga", 0.7447, 0.4661, 0.0039], ["Si", 0.3768, 0.3863, 0.8395], ["N", 0.3975, 0.3411, 0.8911], ["O", 0.2107, 0.4663, 0.9168], ["O", 0.7254, 0.284, 0.6914], ["Si", 0.0584, 0.2605, 0.6758], ["O", 0.4628, 0.6025, 0.5944], ["O", 0.603, 0.2467, 0.5158], ["O", 0.9658, 0.1291, 0.5587], ["Si", 0.1078, 0.6713, 0.6123], ["O", 0.423, 0.8857, 0.5295], ["O", 0.2425, 0.7885, 0.7521], ["O", 0.4103, 0.2805, 0.8091], ["O", 0.0117, 0.0458, 0.486], ["O", 0.7017, 0.8329, 0.8042], ["O", 0.1462, 0.2648, 0.8891], ["Si", 0.9841, 0.8981, 0.7199], ["La", 0.5076, 0.5191, 0.7117], ["Si", 0.671, 0.3624, 0.8923], ["La", 0.415, 0.351, 0.6231], ["Si", 0.9543, 0.4316, 0.6157], ["O", 0.8102, 0.1555, 0.504], ["Si", 0.4008, 0.7086, 0.6267], ["Si", 0.4215, 0.8321, 0.8305], ["O", 0.0903, 0.6638, 0.5636], ["O", 0.0155, 0.4529, 0.8672], ["O", 0.6891, 0.3943, 0.8454], ["La", 0.2561, 0.6103, 0.5408], ["N", 0.4159, 0.9449, 0.8004], ["Si", 0.5601, 0.5546, 0.5633], ["O", 0.6772, 0.5851, 0.8019], ["O", 0.8223, 0.2573, 0.764], ["Si", 0.8179, 0.5721, 0.5572], ["O", 0.1605, 0.1154, 0.4347], ["O", 0.1695, 0.1697, 0.6807], ["O", 0.5592, 0.6263, 0.5206], ["Si", 0.2112, 0.0457, 0.7041], ["Si", 0.149, 0.0968, 0.4821], ["O", 0.5072, 0.4227, 0.5537], ["Si", 0.9106, 0.0904, 0.8598], ["Si", 0.0912, 0.1635, 0.9169], ["N", 0.5327, 0.0371, 0.5836], ["O", 0.5162, 0.1316, 0.7625], ["O", 0.9167, 0.8996, 0.7627], ["Si", 0.7045, 0.3461, 0.6484], ["O", 0.6937, 0.7982, 0.8805], ["Si", 0.5762, 0.8413, 0.9036], ["N", 0.8515, 0.3495, 0.9891], ["O", 0.887, 0.2268, 0.8609], ["O", 0.4797, 0.9245, 0.7216], ["N", 0.6089, 0.217, 0.8955], ["N", 0.899, 0.9284, 0.6788], ["O", 0.4639, 0.164, 0.6413], ["O", 0.1078, 0.8617, 0.8107], ["O", 0.8992, 0.8386, 0.8398], ["O", 0.6312, 0.5793, 0.447], ["Si", 0.1445, 0.693, 0.7351], ["Si", 0.4299, 0.0127, 0.7568], ["Si", 0.6689, 0.6343, 0.4884], ["N", 0.1988, 0.1811, 0.5818], ["N", 0.8417, 0.926, 0.5249], ["N", 0.5819, 0.7055, 0.7416], ["Si", 0.3446, 0.4332, 0.9281], ["O", 0.4439, 0.8295, 0.6011], ["Si", 0.3416, 0.0564, 0.9369], ["O", 0.0473, 0.0345, 0.6219], ["Si", 0.7504, 0.975, 0.6832], ["O", 0.6313, 0.5579, 0.981], ["O", 0.6694, 0.8593, 0.688], ["O", 0.4117, 0.9444, 0.4501], ["Si", 0.8487, 0.2616, 0.9478], ["O", 0.8741, 0.8847, 0.9764], ["N", 0.7742, 0.0182, 0.8671], ["O", 0.5928, 0.3771, 0.7758], ["O", 0.2653, 0.4586, 0.7511], ["N", 0.0181, 0.2887, 0.6247], ["Si", 0.4616, 0.2094, 0.9021], ["O", 0.0456, 0.795, 0.6291], ["O", 0.3852, 0.0894, 0.8914], ["Si", 0.6202, 0.7195, 0.7891], ["O", 0.6574, 0.2501, 0.614], ["Si", 0.2381, 0.2702, 0.5432], ["O", 0.2959, 0.7586, 0.8348], ["O", 0.033, 0.7633, 0.7172], ["O", 0.0365, 0.5466, 0.6288], ["O", 0.3433, 0.3757, 0.9758], ["O", 0.419, 0.551, 0.9381], ["N", 0.1354, 0.6302, 0.7843], ["N", 0.6518, 0.1766, 0.4398], ["Si", 0.9767, 0.9092, 0.8063], ["O", 0.7846, 0.5754, 0.5094], ["O", 0.8815, 0.3779, 0.441], ["O", 0.2648, 0.9631, 0.6698], ["O", 0.1066, 0.3834, 0.6942], ["N", 0.3613, 0.936, 0.9665], ["O", 0.4766, 0.4881, 0.8328], ["O", 0.6058, 0.9764, 0.9223], ["Si", 0.9684, 0.9152, 0.6337], ["Si", 0.5427, 0.8028, 0.7048], ["Si", 0.2191, 0.4652, 0.704], ["O", 0.5101, 0.7238, 0.8197], ["Si", 0.1719, 0.4823, 0.7893], ["O", 0.0124, 0.0644, 0.8954], ["O", 0.2372, 0.9976, 0.5005], ["O", 0.1051, 0.5885, 0.4538], ["Si", 0.5904, 0.1181, 0.6206], ["O", 0.3801, 0.2472, 0.533], ["O", 0.3062, 0.0707, 0.739], ["Si", 0.5226, 0.9005, 0.5665], ["O", 0.6115, 0.4848, 0.9091], ["O", 0.7626, 0.0708, 0.7194], ["Si", 0.0555, 0.1623, 0.5959], ["N", 0.2371, 0.4376, 0.8355], ["O", 0.9443, 0.2105, 0.6985], ["O", 0.7946, 0.3516, 0.9152], ["N", 0.7759, 0.1274, 0.9472], ["N", 0.5529, 0.7394, 0.9401], ["Si", 0.4873, 0.3284, 0.5156], ["O", 0.4336, 0.1744, 0.9521], ["O", 0.8546, 0.9117, 0.6041], ["O", 0.327, 0.4522, 0.6729], ["N", 0.6241, 0.0062, 0.4886], ["O", 0.4424, 0.3258, 0.7252], ["O", 0.1661, 0.2245, 0.5031], ["Si", 0.6057, 0.4666, 0.8134], ["O", 0.4607, 0.863, 0.877], ["Si", 0.5604, 0.5859, 0.9405], ["O", 0.6905, 0.0492, 0.6466], ["O", 0.5889, 0.4317, 0.6529], ["O", 0.0617, 0.4008, 0.7807], ["O", 0.1776, 0.602, 0.7005], ["O", 0.2758, 0.7707, 0.4815], ["Si", 0.6733, 0.1493, 0.4886], ["O", 0.2015, 0.0986, 0.9429], ["Si", 0.9069, 0.0633, 0.5205], ["O", 0.4573, 0.4016, 0.4754], ["Si", 0.7625, 0.8737, 0.8464], ["La", 0.3198, 0.0218, 0.6116], ["O", 0.2327, 0.4102, 0.5523], ["O", 0.9108, 0.4705, 0.5698], ["O", 0.8528, 0.7063, 0.5695], ["Si", 0.342, 0.901, 0.4888], ["N", 0.4661, 0.7128, 0.6718], ["N", 0.6562, 0.8379, 0.5532], ["Si", 0.6941, 0.0831, 0.9059], ["Si", 0.1425, 0.4086, 0.8761], ["La", 0.8958, 0.3725, 0.8135], ["O", 0.6923, 0.5458, 0.5798], ["Si", 0.487, 0.2708, 0.7658], ["Si", 0.7005, 0.8958, 0.507], ["N", 0.2581, 0.6768, 0.6149], ["O", 0.8262, 0.4195, 0.6388], ["O", 0.9709, 0.0467, 0.8188], ["O", 0.7066, 0.7749, 0.4765], ["Si", 0.8049, 0.8408, 0.5668], ["Si", 0.202, 0.7609, 0.7993], ["O", 0.9992, 0.2274, 0.9507], ["O", 0.0917, 0.9907, 0.7233], ["Si", 0.8137, 0.2059, 0.7203]]}, "structure_after_r2scan": {"lattice_angstrom": [[11.336, 0.0, 0.0], [0.0, 11.336, 0.0], [0.0, 0.0, 33.371]], "sites_fractional": [["Ga", 0.9595, 0.9578, 0.4247], ["Ga", 0.2418, 0.2251, 0.4053], ["Ga", 0.9951, 0.4928, 0.4275], ["Ga", 0.2104, 0.7018, 0.4329], ["Ga", 0.5531, 0.0162, 0.4331], ["Ga", 0.7788, 0.2765, 0.4177], ["Ga", 0.5143, 0.4784, 0.4283], ["Ga", 0.7975, 0.8027, 0.4205], ["As", 0.1248, 0.3805, 0.3801], ["As", 0.4033, 0.1188, 0.3814], ["As", 0.1286, 0.8654, 0.3878], ["As", 0.3748, 0.6153, 0.3898], ["As", 0.6278, 0.379, 0.3769], ["As", 0.888, 0.1214, 0.3807], ["As", 0.6326, 0.8811, 0.3821], ["As", 0.8788, 0.6299, 0.3846], ["Ga", 0.0038, 0.2508, 0.3387], ["Ga", 0.2547, 0.9977, 0.3435], ["Ga", 0.004, 0.7511, 0.3414], ["Ga", 0.2568, 0.5039, 0.3408], ["Ga", 0.5033, 0.2521, 0.3378], ["Ga", 0.7531, 0.0049, 0.3395], ["Ga", 0.4986, 0.7476, 0.3442], ["Ga", 0.7547, 0.5102, 0.3403], ["As", 0.125, 0.125, 0.2972], ["As", 0.375, 0.375, 0.2972], ["As", 0.125, 0.625, 0.2972], ["As", 0.375, 0.875, 0.2972], ["As", 0.625, 0.125, 0.2972], ["As", 0.875, 0.375, 0.2972], ["As", 0.625, 0.625, 0.2972], ["As", 0.875, 0.875, 0.2972], ["Ga", 0.0, 0.0, 0.2548], ["Ga", 0.25, 0.25, 0.2548], ["Ga", 0.0, 0.5, 0.2548], ["Ga", 0.25, 0.75, 0.2548], ["Ga", 0.5, 0.0, 0.2548], ["Ga", 0.75, 0.25, 0.2548], ["Ga", 0.5, 0.5, 0.2548], ["Ga", 0.75, 0.75, 0.2548], ["As", 0.125, 0.375, 0.2123], ["As", 0.375, 0.125, 0.2123], ["As", 0.125, 0.875, 0.2123], ["As", 0.375, 0.625, 0.2123], ["As", 0.625, 0.375, 0.2123], ["As", 0.875, 0.125, 0.2123], ["As", 0.625, 0.875, 0.2123], ["As", 0.875, 0.625, 0.2123], ["Ga", 0.0, 0.25, 0.1699], ["Ga", 0.25, 0.0, 0.1699], ["Ga", 0.0, 0.75, 0.1699], ["Ga", 0.25, 0.5, 0.1699], ["Ga", 0.5, 0.25, 0.1699], ["Ga", 0.75, 0.0, 0.1699], ["Ga", 0.5, 0.75, 0.1699], ["Ga", 0.75, 0.5, 0.1699], ["As", 0.125, 0.125, 0.1274], ["As", 0.375, 0.375, 0.1274], ["As", 0.125, 0.625, 0.1274], ["As", 0.375, 0.875, 0.1274], ["As", 0.625, 0.125, 0.1274], ["As", 0.875, 0.375, 0.1274], ["As", 0.625, 0.625, 0.1274], ["As", 0.875, 0.875, 0.1274], ["Ga", 0.0019, 0.9977, 0.0867], ["Ga", 0.2444, 0.2544, 0.0881], ["Ga", 0.9931, 0.5101, 0.086], ["Ga", 0.2549, 0.7429, 0.0846], ["Ga", 0.5041, 0.9996, 0.0835], ["Ga", 0.7476, 0.244, 0.0847], ["Ga", 0.4985, 0.5024, 0.0833], ["Ga", 0.7369, 0.7592, 0.0814], ["As", 0.1277, 0.3873, 0.0449], ["As", 0.3552, 0.1221, 0.0461], ["As", 0.1141, 0.8608, 0.0429], ["As", 0.3927, 0.6503, 0.0361], ["As", 0.6033, 0.3544, 0.0425], ["As", 0.8832, 0.1213, 0.0446], ["As", 0.6256, 0.8984, 0.0326], ["As", 0.8562, 0.6155, 0.0412], ["Ga", 0.9828, 0.2787, 0.0096], ["Ga", 0.2546, 0.973, 0.0071], ["Ga", 0.9438, 0.7793, 0.0073], ["Ga", 0.2811, 0.4902, 0.0105], ["Ga", 0.4477, 0.2557, 0.0003], ["Ga", 0.7891, 0.014, 0.989], ["Ga", 0.4813, 0.8179, 0.9819], ["Ga", 0.7434, 0.4636, 0.0023], ["Si", 0.3733, 0.3809, 0.8379], ["N", 0.3941, 0.3351, 0.8896], ["O", 0.2067, 0.4605, 0.9155], ["O", 0.7261, 0.2807, 0.6878], ["Si", 0.0615, 0.2562, 0.6732], ["O", 0.4692, 0.5958, 0.5923], ["O", 0.6087, 0.2434, 0.512], ["O", 0.9788, 0.1185, 0.5551], ["Si", 0.1127, 0.664, 0.6105], ["O", 0.4292, 0.879, 0.527], ["O", 0.247, 0.7852, 0.7514], ["O", 0.4092, 0.2768, 0.807], ["O", 0.0145, 0.037, 0.4817], ["O", 0.6958, 0.8289, 0.8039], ["O", 0.1426, 0.2593, 0.8873], ["Si", 0.9866, 0.8944, 0.7183], ["La", 0.5169, 0.5083, 0.7082], ["Si", 0.6668, 0.3569, 0.8908], ["La", 0.4083, 0.3444, 0.6203], ["Si", 0.9594, 0.424, 0.6125], ["O", 0.8166, 0.1477, 0.5018], ["Si", 0.4055, 0.701, 0.624], ["Si", 0.4197, 0.8297, 0.8284], ["O", 0.0956, 0.659, 0.5616], ["O", 0.0116, 0.449, 0.866], ["O", 0.6854, 0.3894, 0.8439], ["La", 0.2594, 0.6023, 0.5384], ["N", 0.4155, 0.9447, 0.7986], ["Si", 0.5645, 0.5458, 0.5609], ["O", 0.6735, 0.5828, 0.802], ["O", 0.8196, 0.2583, 0.7607], ["Si", 0.8232, 0.5634, 0.5543], ["O", 0.1641, 0.1114, 0.4323], ["O", 0.1717, 0.1635, 0.6783], ["O", 0.5643, 0.6183, 0.5182], ["Si", 0.2118, 0.0407, 0.7026], ["Si", 0.1535, 0.0898, 0.4796], ["O", 0.5075, 0.4156, 0.5508], ["Si", 0.9089, 0.084, 0.8592], ["Si", 0.0883, 0.1593, 0.9157], ["N", 0.5375, 0.0309, 0.5807], ["O", 0.5188, 0.1285, 0.761], ["O", 0.9149, 0.8948, 0.7604], ["Si", 0.7079, 0.3392, 0.644], ["O", 0.697, 0.7897, 0.8801], ["Si", 0.579, 0.8353, 0.9025], ["N", 0.8503, 0.3474, 0.9874], ["O", 0.8842, 0.2202, 0.861], ["O", 0.4818, 0.9164, 0.7214], ["N", 0.6063, 0.2107, 0.8937], ["N", 0.9029, 0.9227, 0.6766], ["O", 0.4701, 0.1604, 0.6382], ["O", 0.1053, 0.8589, 0.8081], ["O", 0.8973, 0.8313, 0.8374], ["O", 0.6353, 0.5749, 0.4445], ["Si", 0.1494, 0.6899, 0.7338], ["Si", 0.4319, 0.0112, 0.7546], ["Si", 0.6739, 0.6283, 0.4861], ["N", 0.2081, 0.1708, 0.58], ["N", 0.8476, 0.9178, 0.5224], ["N", 0.589, 0.6994, 0.7387], ["Si", 0.3407, 0.4278, 0.9266], ["O", 0.4489, 0.8218, 0.5988], ["Si", 0.3392, 0.0531, 0.9361], ["O", 0.0535, 0.0261, 0.6195], ["Si", 0.7554, 0.9721, 0.6808], ["O", 0.6269, 0.5514, 0.9793], ["O", 0.6726, 0.857, 0.6863], ["O", 0.4152, 0.9337, 0.4478], ["Si", 0.846, 0.2589, 0.9462], ["O", 0.8725, 0.8816, 0.9766], ["N", 0.7733, 0.0111, 0.8665], ["O", 0.5901, 0.3762, 0.7742], ["O", 0.2641, 0.4509, 0.75], ["N", 0.0251, 0.2815, 0.6217], ["Si", 0.4591, 0.2037, 0.9005], ["O", 0.0507, 0.7876, 0.6273], ["O", 0.3829, 0.0831, 0.8904], ["Si", 0.6196, 0.7152, 0.7871], ["O", 0.667, 0.2413, 0.6097], ["Si", 0.2444, 0.2593, 0.5411], ["O", 0.2925, 0.7626, 0.8347], ["O", 0.0388, 0.761, 0.7156], ["O", 0.0407, 0.5392, 0.626], ["O", 0.3412, 0.372, 0.9747], ["O", 0.4145, 0.5463, 0.9367], ["N", 0.1382, 0.6268, 0.7828], ["N", 0.6615, 0.1716, 0.437], ["Si", 0.9738, 0.9047, 0.8043], ["O", 0.7906, 0.5691, 0.5062], ["O", 0.886, 0.3788, 0.4394], ["O", 0.2647, 0.9545, 0.6693], ["O", 0.1112, 0.3793, 0.6911], ["N", 0.3586, 0.9332, 0.9657], ["O", 0.4726, 0.4841, 0.8316], ["O", 0.6063, 0.9696, 0.9217], ["Si", 0.9735, 0.9077, 0.6316], ["Si", 0.5479, 0.7982, 0.7028], ["Si", 0.2225, 0.4609, 0.7027], ["O", 0.4986, 0.7198, 0.8125], ["Si", 0.1698, 0.4779, 0.7877], ["O", 0.0122, 0.0575, 0.8944], ["O", 0.2403, 0.9893, 0.4975], ["O", 0.1098, 0.5868, 0.452], ["Si", 0.5962, 0.1127, 0.6174], ["O", 0.3844, 0.2363, 0.5282], ["O", 0.3092, 0.0686, 0.7367], ["Si", 0.5277, 0.8938, 0.5645], ["O", 0.606, 0.4793, 0.9072], ["O", 0.766, 0.0687, 0.7166], ["Si", 0.064, 0.1534, 0.5938], ["N", 0.2335, 0.4312, 0.834], ["O", 0.9461, 0.2088, 0.6957], ["O", 0.7898, 0.3488, 0.914], ["N", 0.7739, 0.1243, 0.9459], ["N", 0.5491, 0.7342, 0.9385], ["Si", 0.4902, 0.3217, 0.5128], ["O", 0.432, 0.1709, 0.9509], ["O", 0.8608, 0.9039, 0.6015], ["O", 0.3312, 0.4494, 0.6715], ["N", 0.6322, 0.0007, 0.4852], ["O", 0.4442, 0.3199, 0.7229], ["O", 0.1676, 0.2162, 0.5015], ["Si", 0.602, 0.4635, 0.8125], ["O", 0.4692, 0.8583, 0.8734], ["Si", 0.5562, 0.5806, 0.9389], ["O", 0.6957, 0.0424, 0.6434], ["O", 0.5908, 0.4236, 0.6476], ["O", 0.0574, 0.3995, 0.7788], ["O", 0.1823, 0.5984, 0.6993], ["O", 0.2812, 0.7629, 0.4801], ["Si", 0.6797, 0.1438, 0.4866], ["O", 0.1996, 0.0968, 0.9422], ["Si", 0.9126, 0.0543, 0.5185], ["O", 0.4596, 0.3938, 0.4722], ["Si", 0.7618, 0.8674, 0.8456], ["La", 0.3263, 0.0137, 0.6114], ["O", 0.2418, 0.3988, 0.5513], ["O", 0.9173, 0.462, 0.5662], ["O", 0.8566, 0.6974, 0.5672], ["Si", 0.3465, 0.8927, 0.4871], ["N", 0.4734, 0.7073, 0.6693], ["N", 0.6613, 0.8316, 0.5509], ["Si", 0.6926, 0.0776, 0.9048], ["Si", 0.1386, 0.4034, 0.8746], ["La", 0.8942, 0.3651, 0.8119], ["O", 0.6973, 0.5339, 0.5762], ["Si", 0.4868, 0.2676, 0.7642], ["Si", 0.7055, 0.8895, 0.5051], ["N", 0.2632, 0.6689, 0.6129], ["O", 0.8303, 0.4121, 0.6349], ["O", 0.9669, 0.0416, 0.8175], ["O", 0.7095, 0.7694, 0.4743], ["Si", 0.8103, 0.8324, 0.5646], ["Si", 0.2011, 0.7582, 0.7982], ["O", 0.9964, 0.2238, 0.9492], ["O", 0.0924, 0.9891, 0.7227], ["Si", 0.8151, 0.2047, 0.7171]]}, "definitions": "The barrier for holes is the channel's valence edge less the insulator's, and that for electrons is the insulator's conduction edge less the channel's. By our own rule, the glass's valence edge passes over one filled level for every 20 anions, which in oxides usually puts it 0.2 to 0.7 eV under the highest, and with nitrogen can put it further. Its conduction edge passes over up to as many empty levels that are spread over fewer than ten atoms.", "run_times": ["r²SCAN and HSE06 on the channel's crystal in our DFT code (8 atoms): 46 s on 16 vCPUs (Intel Xeon).", "melt, quench and vibrations of the glass with PET-MAD, 6 runs (111 atoms): 949 to 2,438 s each on 4 vCPUs (AMD EPYC, Intel Xeon).", "r²SCAN relaxation of the glass in our DFT code, 6 runs (111 atoms): 104 to 341 s each on 16 vCPUs (AMD EPYC, Intel Xeon).", "levels of the glass in our DFT code, once with HSE06 and twice with dielectric-dependent PBE0, 6 runs (111 atoms): 205 to 1,278 s each on 16 vCPUs (AMD EPYC, Intel Xeon).", "melt and quench of the insulator on the channel with PET-MAD, 10 runs (246 atoms): 539 to 1,378 s each on 16 vCPUs (AMD EPYC, Intel Xeon).", "r²SCAN relaxation of the stack in our DFT code, 10 runs (246 atoms): 223 to 538 s each on 16 vCPUs (AMD EPYC, Intel Xeon)."]}